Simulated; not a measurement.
{"material": "amorphous SiO₂/largely crystalline HfO₂ with an oxide layer of 50% C and 50% Y", "family": "dipole layers between amorphous silica and largely crystalline hafnia", "design": {"dopant": "Y", "codopant": "C", "share": 50}, "added_cations_1e14_per_cm2": {"C": 3.63, "Y": 3.63}, "method": "Learned potentials made this structure. NEP89 quenched the two films, and PET-MAD relaxed them, and then, with every mass set to 25 u, melted the middle of the stack at 5000 K, held it at 3200 K for 4.5 ps, cooled it to 1400 K in 9 ps and then to 100 K, and relaxed it. r²SCAN at 500 eV (PAW, Γ point, dipole correction) then relaxed it for up to 12 steps, towards 0.12 eV/Å. Atoms tagged 0 stayed where the potentials put them, and those tagged 2 moved as one body. The undoped stacks' and crystalline oxides' values were calculated beforehand in the DFT code, with the same PAW files. A threshold shift is the vacuum step of a blank, which is the same stack with a layer of HfO₂, less this stack's. In trials with C alone, no chain of bonds joined the silica to the hafnia in 12 of 16 cells. The shift of such a cell is that of two separate faces with the oxide between them, and not of a bonded gate stack. About half of the carbon was free CO₂.", "check_against_measurements": "This method missed its check: for six elements, differences between mean shifts were 0.32 V off, where 0.25 was allowed and predicting no change gives 0.44. That supports a large change's direction, and not its size. The other quantities are unchecked. No measured shift was compared for C. Measured with Y alone, in other stacks: −0.14 V for 0.1 nm of its oxide, and −0.22 V for 0.7 nm (Zheng et al., IEEE Transactions on Electron Devices, 2022).", "limits": "There is no silicon channel, gate metal or fixed charge, and the layer was put at the interface by hand. The potentials have no explicit long-range electrostatics. PET-MAD's energies favour large dipoles more than r²SCAN's do, so it probably exaggerates differences between layers. The slab's free faces can set its gap. The melt's height is fixed by an assumed volume for each oxide, which the added thickness mostly repeats.", "note": "This is one small glass. Its step scatters from glass to glass by 0.6 to 1.2 V, depending on the layer, so only the mean of many is a prediction. A state's shares are as the DFT code divides it among the atoms, and another division would give other shares.", "zero_of_the_shifts": "The blank only adds HfO₂ to HfO₂, which should shift nothing, yet its vacuum step lies 0.26 ± 0.05 V from that of the stack with no layer, for an unknown cause. So the zero of these shifts is unsure by about that much, and those from the blank were mostly more negative than the measured ones.", "threshold_shift_of_all_cells_V": {"mean": -0.481, "standard_error": 0.088, "cells": 124, "mean_from_the_stack_with_no_layer": -0.215}, "r2SCAN": {"vacuum_step_hafnia_less_silica_eV": -0.635, "slab_gap_eV": 4.113, "highest_filled_state_shares": {"Si": 0.0, "O": 0.94, "Hf": 0.05, "Y": 0.0, "C": 0.0}, "lowest_empty_state_shares": {"Si": 0.0, "O": 0.4, "Hf": 0.4, "Y": 0.03, "C": 0.17}, "threshold_shift_V": -0.845, "largest_force_left_eV_per_angstrom": 0.531, "dopants": {"C": {"effective_coordination_number": 2.62, "oxygen_bond_angstrom": 1.251, "share_of_its_oxygens_on_Si": 0.18, "share_of_its_oxygens_on_Hf": 0.36}, "Y": {"effective_coordination_number": 5.24, "oxygen_bond_angstrom": 2.258, "share_of_its_oxygens_on_Si": 0.43, "share_of_its_oxygens_on_Hf": 0.52}}, "Si_O_Si_bridges": 43, "oxygens_on_one_Si": 10, "O_O_bonds": 0}, "structure_from_the_learned_potentials": {"cell_angstrom": [10.5, 10.5, 30.0], "elements": "Si O Si O O O O O O Si O O Si O O O Si O O O Si O O O Si O O O O O Si O Si Si Si Si Si Si O O O O O Si Si O O O Si O O Si O Si Si O O Si O Si O O O O Si O O O O O Si O O Hf O O O O O O O O Hf Hf O Hf O O Hf O O O O O O O O O Hf Hf Hf Hf Hf Hf Hf O Hf O O O O O Hf Hf Hf Hf O O O Hf O O O Hf O O O Hf O O O O O Hf Hf O O O O Hf O Hf O O O Y O Y O O Y O O C O O O C O Y O O O C C O", "tags": "0010100110000100011111110000010100001110001101101101011001100100011011102112212211121121212121122212121112211112112122112222112222121221121212211111111111111111111111", "positions_angstrom": [[4.132, 8.754, 6.024], [2.688, 8.373, 5.322], [9.195, 10.278, 12.935], [7.721, 10.191, 6.385], [8.579, 8.835, 12.443], [3.812, 10.216, 6.632], [1.936, 1.716, 6.142], [4.421, 2.26, 10.399], [4.507, 9.412, 12.002], [5.612, 3.394, 6.736], [0.353, 2.418, 8.232], [10.269, 0.332, 6.738], [8.254, 7.881, 8.559], [9.38, 2.821, 10.425], [8.756, 3.938, 7.994], [3.432, 5.638, 8.442], [9.342, 2.672, 8.825], [2.099, 3.348, 10.006], [2.093, 8.779, 12.046], [6.845, 2.431, 10.518], [3.563, 8.218, 11.545], [5.49, 4.811, 10.665], [9.132, 10.492, 14.525], [1.58, 5.993, 10.094], [0.407, 1.832, 6.694], [3.043, 1.366, 8.412], [9.001, 9.326, 8.542], [4.945, 4.82, 6.312], [0.233, 7.231, 5.643], [0.18, 0.016, 12.33], [9.237, 6.753, 6.082], [3.353, 7.96, 9.924], [8.638, 3.799, 6.367], [2.546, 6.866, 9.067], [3.883, 5.871, 6.887], [1.753, 7.31, 6.169], [1.707, 4.617, 10.913], [6.529, 3.454, 13.548], [2.264, 0.777, 10.883], [9.83, 2.774, 5.866], [2.514, 5.866, 5.992], [5.71, 3.415, 8.34], [7.894, 3.541, 12.605], [8.206, 2.458, 11.479], [7.04, 8.724, 6.166], [5.696, 4.835, 13.237], [0.45, 4.356, 11.999], [8.46, 1.379, 8.348], [5.602, 3.361, 9.956], [8.258, 0.958, 12.122], [4.424, 7.41, 6.912], [7.541, 8.206, 11.32], [5.634, 8.903, 5.362], [5.495, 5.864, 11.993], [6.434, 2.974, 16.38], [9.16, 6.843, 7.705], [8.917, 5.226, 5.654], [2.859, 1.913, 9.921], [8.226, 7.372, 10.072], [3.354, 1.25, 6.843], [6.888, 8.104, 7.687], [6.666, 6.983, 11.988], [7.098, 3.296, 6.07], [4.581, 2.198, 6.332], [8.854, 0.055, 7.498], [2.595, 9.242, 15.928], [5.702, 2.081, 13.274], [1.863, 7.658, 7.789], [6.799, 9.457, 10.679], [4.107, 6.739, 12.054], [1.795, 10.396, 12.232], [8.114, 7.74, 5.419], [9.145, 1.58, 24.624], [6.597, 1.684, 19.18], [10.479, 5.022, 20.327], [6.336, 1.577, 24.674], [9.146, 5.082, 24.621], [7.956, 8.66, 20.932], [1.406, 3.329, 22.862], [3.901, 8.578, 24.625], [5.02, 8.304, 20.151], [8.606, 3.114, 18.802], [1.28, 8.591, 19.321], [10.44, 10.327, 24.25], [8.087, 1.597, 20.983], [3.92, 3.356, 20.472], [3.896, 1.585, 24.62], [2.721, 4.999, 21.066], [7.773, 1.579, 23.151], [2.547, 7.078, 18.914], [3.937, 6.828, 22.665], [2.602, 10.232, 19.021], [9.152, 8.58, 24.624], [0.125, 10.125, 18.375], [5.438, 5.672, 20.925], [3.893, 5.082, 24.625], [6.335, 5.078, 24.675], [3.931, 3.336, 22.665], [6.484, 5.006, 19.463], [5.19, 6.829, 24.251], [6.711, 8.766, 19.247], [2.525, 5.08, 23.149], [9.539, 3.336, 20.689], [9.224, 6.817, 20.396], [3.801, 6.676, 20.508], [6.656, 3.329, 22.861], [10.443, 6.829, 24.246], [7.247, 9.116, 16.649], [7.514, 6.847, 19.114], [0.113, 1.62, 20.227], [8.034, 10.428, 18.888], [9.182, 3.328, 22.667], [3.653, 3.467, 17.417], [1.468, 1.312, 18.488], [7.773, 5.079, 23.15], [3.939, 10.221, 20.542], [9.185, 10.327, 22.667], [1.086, 5.08, 24.672], [6.063, 3.216, 20.35], [9.343, 10.438, 20.46], [1.086, 1.578, 24.678], [6.342, 8.58, 24.676], [6.659, 10.328, 22.858], [5.185, 3.329, 24.248], [4.878, 2.688, 15.934], [3.057, 1.54, 21.051], [6.661, 6.83, 22.864], [5.193, 10.327, 24.249], [1.409, 10.329, 22.862], [3.936, 10.326, 22.668], [5.304, 9.189, 17.642], [9.186, 6.83, 22.664], [4.586, 2.012, 18.82], [2.528, 8.58, 23.151], [2.522, 1.58, 23.151], [5.848, 0.098, 20.104], [2.49, 4.804, 16.781], [1.412, 6.831, 22.857], [10.446, 8.7, 20.786], [10.436, 3.328, 24.251], [2.576, 4.511, 12.352], [7.778, 8.579, 23.152], [1.093, 8.578, 24.674], [2.667, 8.573, 21.038], [5.471, 9.986, 15.562], [3.769, 0.914, 15.145], [8.067, 4.995, 20.932], [5.759, 0.527, 11.631], [7.169, 3.49, 15.05], [4.304, 4.812, 18.947], [8.854, 0.176, 16.666], [2.02, 7.277, 14.844], [2.508, 1.678, 16.816], [1.396, 4.209, 12.994], [1.243, 3.857, 14.112], [10.393, 7.15, 18.768], [7.106, 1.623, 17.043], [2.316, 8.254, 15.365], [2.545, 0.536, 13.493], [1.28, 5.336, 18.439], [9.91, 4.302, 17.444], [6.344, 4.028, 17.594], [2.181, 3.184, 19.01], [5.986, 9.438, 16.582], [9.53, 3.198, 17.831], [10.04, 2.072, 17.424]]}, "structure_after_r2SCAN": {"cell_angstrom": [10.5, 10.5, 30.0], "elements": "Si O Si O O O O O O Si O O Si O O O Si O O O Si O O O Si O O O O O Si O Si Si Si Si Si Si O O O O O Si Si O O O Si O O Si O Si Si O O Si O Si O O O O Si O O O O O Si O O Hf O O O O O O O O Hf Hf O Hf O O Hf O O O O O O O O O Hf Hf Hf Hf Hf Hf Hf O Hf O O O O O Hf Hf Hf Hf O O O Hf O O O Hf O O O Hf O O O O O Hf Hf O O O O Hf O Hf O O O Y O Y O O Y O O C O O O C O Y O O O C C O", "tags": "0010100110000100011111110000010100001110001101101101011001100100011011102112212211121121212121122212121112211112112122112222112222121221121212211111111111111111111111", "positions_angstrom": [[4.132, 8.754, 6.024], [2.688, 8.373, 5.322], [9.041, 10.374, 12.909], [7.721, 10.191, 6.385], [8.38, 8.942, 12.451], [3.812, 10.216, 6.632], [1.936, 1.716, 6.142], [4.371, 2.3, 10.387], [4.402, 9.486, 11.906], [5.612, 3.394, 6.736], [0.353, 2.418, 8.232], [10.269, 0.332, 6.738], [8.254, 7.881, 8.559], [9.365, 2.866, 10.424], [8.756, 3.938, 7.994], [3.432, 5.638, 8.442], [9.342, 2.672, 8.825], [2.088, 3.407, 9.884], [1.955, 8.822, 11.796], [6.81, 2.54, 10.491], [3.47, 8.299, 11.441], [5.377, 4.89, 10.59], [8.932, 10.666, 14.481], [1.621, 6.017, 10.167], [0.407, 1.832, 6.694], [3.043, 1.366, 8.412], [9.001, 9.326, 8.542], [4.945, 4.82, 6.312], [0.233, 7.231, 5.643], [0.016, 0.014, 12.256], [9.237, 6.753, 6.082], [3.392, 7.993, 9.823], [8.638, 3.799, 6.367], [2.546, 6.866, 9.067], [3.883, 5.871, 6.887], [1.753, 7.31, 6.169], [1.832, 4.611, 10.903], [6.466, 3.668, 13.42], [2.112, 0.881, 10.841], [9.83, 2.774, 5.866], [2.514, 5.866, 5.992], [5.71, 3.415, 8.34], [7.884, 3.706, 12.551], [8.147, 2.569, 11.457], [7.04, 8.724, 6.166], [5.631, 5.036, 13.145], [0.793, 4.165, 12.178], [8.46, 1.379, 8.348], [5.54, 3.413, 9.943], [8.156, 1.072, 12.093], [4.424, 7.41, 6.912], [7.428, 8.326, 11.25], [5.634, 8.903, 5.362], [5.355, 5.989, 11.882], [5.887, 3.478, 16.157], [9.16, 6.843, 7.705], [8.917, 5.226, 5.654], [2.82, 1.95, 9.888], [8.199, 7.439, 10.088], [3.354, 1.25, 6.843], [6.888, 8.104, 7.687], [6.482, 7.134, 11.842], [7.098, 3.296, 6.07], [4.581, 2.198, 6.332], [8.854, 0.055, 7.498], [1.906, 9.744, 16.007], [5.67, 2.32, 13.082], [1.863, 7.658, 7.789], [6.736, 9.588, 10.578], [3.943, 6.809, 11.991], [1.627, 10.401, 12.113], [8.114, 7.74, 5.419], [8.524, 2.258, 24.296], [5.978, 2.317, 18.985], [9.871, 5.699, 19.97], [5.715, 2.255, 24.346], [8.525, 5.76, 24.294], [7.318, 9.308, 20.596], [0.785, 4.006, 22.534], [3.281, 9.256, 24.297], [4.304, 9.022, 19.598], [7.978, 3.833, 18.46], [0.663, 9.25, 18.987], [9.82, 11.005, 23.923], [7.453, 2.29, 20.67], [3.27, 4.011, 20.153], [3.276, 2.263, 24.292], [2.141, 5.688, 20.743], [7.153, 2.257, 22.823], [1.91, 7.726, 18.564], [3.316, 7.506, 22.337], [1.98, 10.883, 18.709], [8.531, 9.258, 24.297], [-0.48, 10.812, 18.084], [4.915, 6.572, 20.497], [3.272, 5.76, 24.298], [5.714, 5.756, 24.347], [3.31, 4.013, 22.337], [5.866, 5.695, 19.112], [4.57, 7.507, 23.923], [6.095, 9.451, 18.897], [1.904, 5.758, 22.821], [8.902, 4.048, 20.359], [8.595, 7.5, 20.04], [3.177, 7.376, 20.164], [6.036, 4.007, 22.534], [9.822, 7.507, 23.918], [6.603, 9.651, 16.606], [6.925, 7.527, 18.75], [-0.526, 2.316, 19.937], [7.452, 11.082, 18.65], [8.562, 4.006, 22.34], [3.134, 4.139, 17.091], [0.906, 2.016, 18.283], [7.152, 5.757, 22.823], [3.324, 10.882, 20.206], [8.564, 11.005, 22.339], [0.466, 5.757, 24.344], [5.414, 3.94, 20.049], [8.752, 11.112, 20.189], [0.465, 2.256, 24.35], [5.722, 9.258, 24.348], [6.039, 11.006, 22.531], [4.565, 4.007, 23.921], [4.368, 3.235, 15.604], [2.349, 2.203, 20.69], [6.04, 7.508, 22.536], [4.572, 11.005, 23.921], [0.789, 11.007, 22.535], [3.315, 11.004, 22.34], [4.672, 10.365, 17.323], [8.565, 7.508, 22.337], [3.956, 2.644, 18.575], [1.908, 9.258, 22.823], [1.901, 2.257, 22.824], [5.261, 0.742, 19.919], [1.958, 5.445, 16.415], [0.791, 7.509, 22.529], [9.83, 9.359, 20.46], [9.816, 4.006, 23.923], [2.94, 4.33, 12.17], [7.157, 9.257, 22.824], [0.472, 9.255, 24.346], [2.048, 9.24, 20.708], [5.123, 10.575, 15.159], [3.186, 1.419, 15.068], [7.449, 5.675, 20.599], [5.694, 0.6, 11.678], [6.943, 3.778, 14.969], [3.714, 5.48, 18.646], [8.345, 0.727, 16.529], [1.172, 8.014, 14.636], [1.938, 2.336, 16.614], [1.908, 3.85, 12.902], [1.969, 3.207, 13.919], [9.768, 7.829, 18.418], [6.483, 2.165, 16.917], [1.553, 8.878, 15.294], [2.349, 0.418, 13.424], [0.672, 5.992, 18.058], [9.331, 4.946, 17.08], [5.648, 4.65, 17.237], [1.595, 3.918, 18.688], [5.442, 10.205, 16.317], [8.922, 3.862, 17.5], [9.419, 2.719, 17.141]]}, "run_times": ["melt and quench of 2 cells with the learned potential PET-MAD, 64 runs (166 atoms): 2,106 to 6,745 s each on 4 vCPUs (AMD EPYC, Intel Xeon).", "r²SCAN relaxation, 125 runs (166 atoms): 161 to 999 s each on 16 vCPUs (AMD EPYC, Intel Xeon).", "HSE06 single point, 4 runs (166 atoms): 435 to 1,223 s each on 16 vCPUs (AMD EPYC, Intel Xeon)."]}